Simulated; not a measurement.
{"formula": "C5H5NO2", "space_group": "P2_12_12_1", "property": "band gap", "method": {"name": "HSE06, without phonons or spin–orbit coupling, but for the values that name the coupling", "program": "dft", "known_error": "In our tests on crystals of molecules or rare-gas atoms, HSE06's gap was 2 to 4.6 eV narrower than our G₀W₀'s and 3.8 narrower than one measured band gap, though 0.3 above one edge of absorption."}, "notes": ["HSE06's band edges were sought on its k-mesh, at points where the ground state's bands lie at or near their edges, and where its own levels pointed to a narrower gap. So a place that symmetry doesn't fix is usually taken from those bands, and is only rough.", "Coordinates of k are in the reciprocal axes of the conventional cell."], "caution": "The crystal's structure or ground state is in some doubt; see the notes after the results.", "structure": {"cell": {"a": 5.19, "b": 8.544, "c": 11.049}, "sites": [["C", "4a", 0.0577, 0.182, 0.0975], ["C", "4a", 0.0901, 0.0498, 0.0306], ["C", "4a", 0.1573, 0.6907, 0.3239], ["C", "4a", 0.175, 0.4353, 0.815], ["C", "4a", 0.2145, 0.5705, 0.885], ["H", "4a", 0.0088, 0.4303, 0.756], ["H", "4a", 0.0383, 0.3299, 0.511], ["H", "4a", 0.1927, 0.2781, 0.0918], ["H", "4a", 0.1546, 0.1839, 0.7067], ["H", "4a", 0.2482, 0.0333, 0.968], ["O", "4a", 0.0707, 0.6915, 0.8826], ["O", "4a", 0.1897, 0.8226, 0.2628], ["N", "4a", 0.0784, 0.4296, 0.4621]], "relaxed_in": "r²SCAN+rVV10", "starting_structure": "a measured one from the Crystallography Open Database"}, "values": {"band_gap_eV": 4.72, "gap_type": "indirect, but nearly direct", "valence_top_at": "near k = (0.44, 0.33, 0)", "conduction_bottom_at": "zone-boundary point k = (0.5, 0, 0)", "least_direct_gap_eV": 4.73, "least_direct_gap_at": "zone-boundary point k = (0.5, 0, 0)", "band_gap_with_spin_orbit_eV": 4.72}, "ground_state": {"method": "r²SCAN+rVV10", "program": "dft", "energy_above_hull_meV_per_atom": 174, "band_gap_eV": 3.89, "magnetic_order": "none"}, "notes_on_the_results": {"notes": ["At their nearest, the two edges' k-points lie 0.25 Å⁻¹ apart.", "Spin–orbit coupling doesn't change the gap in r²SCAN on this structure, and so is taken not to change HSE06's.", "The remaining notes are on the crystal's structure and ground state.", "Its volume ends 6% smaller than in the measured structure from which it began. The calculation leaves out thermal and zero-point expansion.", "Learned potentials relaxed some other structures of this formula and put them higher, and DFT didn't calculate them, so one may still be lower."]}, "run_times": {"this_property": ["HSE06 single point with band energies (52 atoms, 18 k-points, bands at 7 k-points): 20 s on 16 vCPUs (AMD EPYC).", "r²SCAN single point (52 atoms, 24 k-points): 62 s on 4 vCPUs (Intel Xeon).", "r²SCAN single point (52 atoms, 90 k-points): 8 s on 16 vCPUs (AMD EPYC).", "r²SCAN single point with band energies, 3 runs (52 atoms, 24 k-points): from 15 s (bands at 11 k-points) to 29 s (bands at 60 k-points) on 16 vCPUs (Intel Xeon), summing to 60 s.", "r²SCAN+SOC single point with band energies (52 atoms, 24 k-points, with a search for the band edges over many further k-points): 2.2 min on 16 vCPUs (Intel Xeon).", "Together these used 63 vCPU-minutes.", "Of these, the runs added for a study of the band edges with spin–orbit coupling (methods run: r²SCAN, r²SCAN+SOC) used 58 vCPU-minutes.", "A calculation may also rest on runs that weren't added for it."]}}